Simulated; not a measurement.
{"formula": "Cr2AlC", "space_group": "P6_3/mmc", "property": "relaxed structure and ground state", "method": {"name": "PBE+D3", "program": "dft", "in_general": "The crystal is relaxed with density functional theory in a plane-wave PAW code, using PBE+D3, with spin. That is PBE, a GGA functional, with the D3(BJ) correction for dispersion forces. DFT starts from a learned potential's guess (PET-MAD or PET-OMat) where that lies near the starting structure, and from the starting structure too where the guess goes far. A few collinear magnetic orders are tried wherever a moment survives, and the relaxation keeps the starting symmetry unless such an order lowers it. All this is at 0 K, for perfectly ordered crystals, without zero-point energy, spin–orbit coupling or a Hubbard U."}, "values": {"volume_Å3_per_atom": 10.81, "density_g_per_cm3": 5.49, "formation_energy_eV_per_atom": -0.196, "band_gap_eV": 0.0, "magnetic_order": "antiferromagnetic", "net_spin_moment_μB_per_formula_unit": 0.0, "largest_atomic_spin_moment_μB": 0.46}, "structure": {"cell": {"a": 2.816, "c": 12.598}, "sites": [["Cr", "4f", "1/3", "2/3", 0.5854], ["Al", "2c", "1/3", "2/3", 0.25], ["C", "2a", 0, 0, 0]], "relaxed_in": "PBE+D3", "starting_structure": "a calculated one from the Materials Project", "before_relaxation": {"space_group": "P6_3/mmc", "cell": {"a": 2.825, "c": 12.601}, "sites": [["Cr", "4f", "1/3", "2/3", 0.5851], ["Al", "2c", "1/3", "2/3", 0.25], ["C", "2a", 0, 0, 0]]}}, "notes_on_the_results": {"notes": ["Relaxed Cr₂AlC: space group P6_3/mmc, 8 atoms in the primitive cell, 10.81 Å³ per atom, 5.49 g/cm³", "Neighbours: Cr has 3 C at 1.95 Å, 3 Al at 2.63 Å and 9 Cr (3 at 2.70 and 6 at 2.82 Å). Al has 6 Cr at 2.63 Å and 6 Al at 2.82 Å [anticuboctahedron]. C has 6 Cr at 1.95 Å [CCr₆ octahedron].", "Formation energy: −0.196 eV per atom, from antiferromagnetic bcc Cr (space group Im-3m), fcc Al (space group Fm-3m) and graphite (space group P6_3/mmc).", "Magnetism: undecided, since the lowest states are too close to rank with confidence. The results here are for one of them, which is antiferromagnetic, with no net moment. Spins are opposed in 2/3 of the Cr–Cr pairs at 2.70 Å and in 2/3 at 2.82 Å. The spins form alternating (110) layers, 1.4 Å apart. The moments within atomic spheres, whose radii are about 0.4 of each atom's shortest bond and so grow with it, are Cr ±0.46 μB. DFT often gives a metal weak moments that the real one lacks, so these may not be real.", "This is the lowest state found from 16 collinear starts. On the structure relaxed from parallel spins, rougher runs with fewer k-points give the states these energies in meV per Cr, by the share of Cr–Cr pairs that are opposed: this order (2/3 at 2.69 Å), −3.1; no moments, 0. With each relaxed and with the full k-points, this state lies 2.2 meV per Cr below the state without moments.", "Band gap (PBE+D3): none, so it is a metal. The density of states at the Fermi level, averaged over about 0.1 eV, is 0.68 per eV per atom."]}, "run_times": {"this_calculation": ["PBE+D3 single point, 20 runs: from 6 s (8 atoms, 441 k-points, light settings) to 34 s (16 atoms, 294 k-points, spin-polarised, light settings) on 4 vCPUs (Intel Xeon), summing to 5.0 min.", "PBE+D3 single point, 2 runs (16 atoms, spin-polarised): 9 s (600 k-points) and 11 s (504 k-points) on 16 vCPUs (AMD EPYC).", "PBE+D3 relaxation, 4 runs (8 atoms, 507 k-points): from 9 s (5 steps) to 47 s (spin-polarised, 9 steps) on 4 vCPUs (Intel Xeon), summing to 94 s.", "PBE+D3 relaxation, 3 runs (16 atoms, spin-polarised): from 9 s (180 k-points, 6 steps) to 15 s (180 k-points, 7 steps) on 16 vCPUs (AMD EPYC), summing to 37 s.", "PBE+D3 single point with band energies (16 atoms, 504 k-points, bands at 242 k-points, spin-polarised): 69 s on 16 vCPUs (Intel Xeon).", "s-dftd3, D3 dispersion energies at several volumes (8 atoms): 2 s on 4 vCPUs (Intel Xeon).", "Together these used 60 vCPU-minutes."]}}